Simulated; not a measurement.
{"formula": "CrCl2F4", "space_group": "C2/m", "property": "plasma frequency and Fermi velocity", "method": {"name": "r²SCAN+rVV10", "program": "The DFT code and BoltzTraP2 26.3.1", "known_error": "In our tests on 28 metals, its plasma frequencies missed the measured ones by 13% in the median and were mostly too high, most of all in the magnets Fe and FeSn, at 1.7 and 2.6 times the measured."}, "notes": ["BoltzTraP2 interpolated the bands from 16186 irreducible k-points. The sums over the Fermi surface are at 300 K, without spin–orbit coupling. The plasma frequency is Drude's, unscreened. All electrons are taken to have one mean free path λ, which isn't calculated. Correlations that make electrons heavier are left out.", "These are the figures of the magnetic order that is given, and can change much with that order.", "The remaining notes are on the crystal's structure and ground state.", "Without a U, r²SCAN+rVV10 can turn an insulating oxide or halide with moments into a metal.", "r²SCAN+rVV10 can give a metal moments that are too large, or that the real one lacks, and can choose the wrong order."], "caution": "Some of these results are doubtful; see the notes after them.", "values": {"plasma_frequency_eV": 2.09, "rms_fermi_velocity_1e5_m_per_s": 2.37, "resistivity_times_mean_free_path_1e-16_ohm_m2": 40.5, "lowest_plasma_frequency_eV": 0.11, "highest_plasma_frequency_eV": 3.52, "resistivity_times_mean_free_path_along_best_axis_1e-16_ohm_m2": 16.8, "resistivity_times_mean_free_path_along_worst_axis_1e-16_ohm_m2": null, "spin_polarisation_of_current_percent": 5}, "structure": {"cell": {"a": 9.371, "b": 2.983, "c": 8.416, "beta": 115.93}, "sites": [["Cr", "2a", 0, 0, 0], ["Cl", "4i", 0.3859, 0, 0.421], ["F", "4i", 0.0917, 0, 0.2368], ["F", "4i", 0.3702, 0, 0.9978]], "relaxed_in": "r²SCAN+rVV10", "starting_structure": "a calculated one from the Alexandria database"}, "ground_state": {"method": "r²SCAN+rVV10", "program": "dft", "energy_above_hull_meV_per_atom": 52, "magnetic_order": "ferromagnetic", "kind_of_order_is_decided_in_this_method": false}, "notes_on_the_results": {"notes": ["The plasma frequency is 3.52 eV along b, 0.79 along [101] and 0.11 at 8° from [10−1], with a root mean square of 2.09.", "The resistivity times λ is 16.8 × 10⁻¹⁶ Ω m² along b, 69.8 along [101] and 8800 at 7° from [10−1], with a harmonic mean of 40.5. A product of over 999 isn't given as a value, since it is only rough, and the k-mesh's noise can make it far too low.", "The mean plasma frequency is 1.51 eV for the majority spin and 1.44 eV for the minority spin, which add in squares. In these sums the two spins have 0.41 and 0.04 states per eV and atom, with root-mean-square velocities of 1.79 and 5.78 × 10⁵ m/s. With one relaxation time, the current's spin polarisation is 5%, in favour of the majority spin.", "A plasma frequency under 0.2 eV may be mostly the k-mesh's noise.", "Its free electrons move almost only along one direction. Such a metal often opens a gap by a Peierls distortion, which needs a larger cell or less symmetry than the relaxation allows.", "The remaining notes are on the crystal's structure and ground state.", "The crystal's relaxation began in space group P-1 with 7 atoms in the primitive cell, and ended within 0.03 Å of the higher symmetry of space group C2/m.", "The magnetic order is undecided, since the lowest states are too close to rank with confidence."]}, "run_times": {"this_property": ["r²SCAN+rVV10 single point with band energies, 31 runs (7 atoms, 960 k-points, spin-polarised): from 21 s (bands at 1,103 k-points) to 70 s (bands at 1,079 k-points) on 16 vCPUs, summing to 23 min.", "BoltzTraP2, band interpolation and Boltzmann transport, 3 runs (7 atoms, 4 bands): from 3 s (386 irreducible k-points) to 38 s (2,851 irreducible k-points) on 4 vCPUs (AMD EPYC), summing to 46 s.", "BoltzTraP2, band interpolation and Boltzmann transport, 2 runs (7 atoms, 4 bands): 2.1 min (7,723 irreducible k-points) and 13 min (16,186 irreducible k-points) on 32 vCPUs (Intel Xeon).", "Together these used 14 vCPU-hours."]}}